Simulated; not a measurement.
{"formula": "HfTiCSe", "space_group": "R3m", "property": "orbital make-up of the electronic states", "method": {"name": "r²SCAN, with Löwdin's projections of the states", "program": "our DFT code", "known_error": "In our tests on 61 crystals, our DFT code and VASP agreed within 0.05 eV on a centre and 1 point on a share nine times in ten, but another choice of orbitals often changes a share by 10 to 60% of itself, and typically moves a centre by 0.1 eV, or by 0.3 for an early metal's d and 0.7 for a metal's p."}, "notes": ["Our DFT code projects the states on free atoms' orbitals, made orthogonal by Löwdin's method, and our own script averages over energy, so counts and shares are approximate.", "A shell's centre is the mean energy of the middle 80% of its filled states, over all its element's atoms, and its marks are the means around their 10% and 90% points. Its count includes its share of the bonds, so a formally empty shell has one too.", "Energies are from the Fermi level, and states are counted down to −17 eV. A shell may have gaps between its marks, so its centre is a mean and needn't be a level. Weight in a distant band can pull a mark far out, and the centre too.", "Densities of states are of both spins, and are converged to about 5%, except beside narrow peaks and in dips. Those at the Fermi level are averaged over about 0.1 eV, so beside a steep edge they take in its tail.", "The rest of the states lies in shells that aren't named, such as most elements' outer s, or in no orbital, as between the atoms. Most metals' empty p shells aren't projected on, so their neighbours' counts and shares take in part of that weight.", "These states are calculated without spin–orbit coupling, which would split Hf 5d and Se 4p."], "structure": {"cell": {"a": 3.344, "c": 18.224}, "sites": [["Hf", "3a", 0, 0, 0], ["Ti", "3a", 0, 0, 0.207], ["C", "3a", 0, 0, 0.6047], ["Se", "3a", 0, 0, 0.4417]], "relaxed_in": "r²SCAN", "starting_structure": "a calculated one from the Alexandria database"}, "values": {"filled_shells": {"Hf 5d": {"electrons_per_atom": 3.0, "centre_eV": null, "lower_mark_eV": null, "upper_mark_eV": -1.1}, "Ti 3d": {"electrons_per_atom": 2.9, "centre_eV": -2.84, "lower_mark_eV": -7.3, "upper_mark_eV": -0.7}, "C 2p": {"electrons_per_atom": 3.4, "centre_eV": -3.93, "lower_mark_eV": -5.8, "upper_mark_eV": -2.8}, "Se 4p": {"electrons_per_atom": 4.5, "centre_eV": -4.97, "lower_mark_eV": -7.0, "upper_mark_eV": -2.7}}, "states_at_the_fermi_level_per_eV_per_atom": 0.14, "mean_states_per_eV_per_atom_in_ranges_from_the_fermi_level": {"−1.5 to 0 eV": 0.28, "−0.3 to 0 eV": 0.091, "0 to 0.3 eV": 0.2, "0 to 1.5 eV": 0.6}, "shares_at_the_fermi_level_percent": {"Ti 3d": 53, "Hf 5d": 33, "C 2p": 5, "Se 4p": 3, "the rest": 6}, "states_at_the_fermi_level_per_eV_per_atom_of_its_element": {"Hf 5d": 0.19, "Ti 3d": 0.3, "C 2p": 0.026, "Se 4p": 0.017}}, "ground_state": {"method": "r²SCAN", "program": "our DFT code", "energy_above_hull_meV_per_atom": 55, "magnetic_order": "none"}, "notes_on_the_results": {"notes": ["Part of Hf 5d lies far down, among the s bands, which pull its lower mark down to −10.9 eV, and can pull its centre too, which comes out at −4.39 eV, so neither is given as a value.", "Within 1.5 eV of the Fermi level the density of states, per eV and atom and averaged over about 0.1 eV, is highest (1.13) at the upper end of that range. Within 1.5 eV of the Fermi level it is lowest (0.082) at −0.25 eV."]}, "run_times": {"this_property": ["Our DFT code, r²SCAN single point with density of states (4 atoms, 12×12×12 k-mesh, 23×23×23 k-mesh for the density of states): 32 s on 16 vCPUs (Intel Xeon)."]}}